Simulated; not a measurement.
{"formula": "Ce(OH)2Cl", "space_group": "P2_1/m", "property": "band gap", "method": {"name": "HSE06, without phonons or spin–orbit coupling", "program": "dft", "known_error": "We have no test on such magnets, and in our tests on 44 magnetic insulators of 3d metals HSE06 missed the measured gap by 0.7 eV on average."}, "notes": ["The least direct gap is taken within one spin.", "Coordinates of k are in the reciprocal axes of the conventional cell.", "The remaining notes are on the crystal's structure and ground state.", "r²SCAN+U can choose the wrong magnetic order, or give one to a crystal that really has none."], "caution": "The crystal's structure or ground state is in some doubt; see the notes after the results.", "structure": {"cell": {"a": 6.321, "b": 3.945, "c": 6.857, "beta": 113.14}, "sites": [["Ce", "2e", 0.1909, 0.25, 0.3696], ["O", "2e", 0.0715, 0.25, 0.6659], ["O", "2e", 0.6012, 0.25, 0.4163], ["H", "2e", 0.1926, 0.25, 0.8064], ["H", "2e", 0.6103, 0.25, 0.2789], ["Cl", "2e", 0.7459, 0.25, 0.9435]], "relaxed_in": "r²SCAN+U (U = 1 eV on Ce)", "starting_structure": "a calculated one, made by putting other elements into a structure from the Materials Project or the Crystallography Open Database and relaxing it with the learned potential PET-OMat"}, "values": {"band_gap_eV": 4.31, "gap_type": "indirect, but nearly direct", "valence_top_at": "zone-boundary point k = (0.5, 0, −0.5)", "conduction_bottom_at": "Γ", "least_direct_gap_eV": 4.33, "least_direct_gap_at": "Γ", "sizes_of_the_largest_moments_within_atomic_spheres_μB": {"Ce": 0.95}}, "ground_state": {"method": "r²SCAN+U", "program": "dft", "energy_above_hull_meV_per_atom": 0, "band_gap_eV": 1.91, "magnetic_order": "ferromagnetic", "kind_of_order_is_decided_in_this_method": false}, "notes_on_the_results": {"notes": ["Both edges belong to the majority spin.", "HSE06 was started in more than one way, since it can stay in whichever state of an open shell it begins with.", "The run that is given began from a filling of the orbitals that a search in PBEsol+U had found, with a U on the d or f orbitals in its semilocal first stage alone.", "It ends 26 meV per atom below the state that HSE06 reaches from r²SCAN+U's moments alone, on the same structure.", "Its run allowed the orbitals less symmetry than the structure, which wasn't relaxed in that state.", "If they have broken that symmetry, a distortion would probably widen the gap, and an edge may lie at only some of the k-points that the structure makes equivalent.", "The remaining notes are on the crystal's structure and ground state.", "The magnetic order is undecided, since the lowest states are too close to rank with confidence.", "The gap depends on the order: in r²SCAN+U and on the same k-points, another state, with opposed spins and no net moment, has a gap that is 0.08 eV wider."]}, "run_times": {"this_property": ["HSE06 single point with band energies, 2 runs (12 atoms, 48 k-points, bands at 7 k-points, spin-polarised): 5.0 to 20 min each on 16 vCPUs (Intel Xeon).", "PBEsol+U single point (12 atoms, 16 k-points, spin-polarised): 12 s on 4 vCPUs (Intel Xeon).", "PBEsol+U single point (12 atoms, 16 k-points, spin-polarised): 11 s on 16 vCPUs (Intel Xeon).", "PBEsol+U search for the lowest filling of the orbitals (12 atoms, 16 k-points, spin-polarised, light settings): 50 s on 4 vCPUs (Intel Xeon).", "Together these used 6.8 vCPU-hours."]}}